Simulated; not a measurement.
{"formula": "ZnSe", "space_group": "F-43m", "property": "the elastic constants, and the bulk, shear and Young's moduli", "method": {"name": "small strains, starting from the crystal as relaxed in PBE", "program": "our DFT code", "run_in": "PBE", "as_run": ["Our DFT code strained the relaxed crystal, in PBE."], "in_general": "The cell is strained slightly along each independent direction, its atoms are relaxed, and the elastic constants are read from the stresses, in the ground state's own method and magnetic order. The moduli are Hill's means for a dense polycrystal at 0 K. They say how a perfect crystal gives at first, and nothing of when it yields or breaks. Our DFT code, VASP or ABINIT gives the forces and stresses, and our own scripts fit the constants to them. Outside our DFT code they also relax the atoms, and they correct VASP's stress for its cutoff."}, "notes": ["Our DFT code strained the relaxed crystal, in PBE."], "structure": {"cell": {"a": 5.733}, "sites": [["Zn", "4a", 0, 0, 0], ["Se", "4c", 0.25, 0.25, 0.25]], "relaxed_in": "PBE", "starting_structure": "a measured one from the Crystallography Open Database"}, "values": {"bulk_modulus_in_GPa": 57, "shear_modulus_in_GPa": 27, "Young's_modulus_in_GPa": 71}, "notes_on_the_results": {"notes": ["Elastic constants in GPa (atoms relaxed under strains of about 1%): C₁₁ = 79.7, C₁₂ = 45.1, C₄₄ = 37.1.", "A polycrystal, by Hill's mean: bulk modulus 56.6 GPa, shear modulus 27.3 GPa, Young's modulus 70.6 GPa, Poisson's ratio 0.29."]}, "run_times": {"this_calculation": ["Our DFT code, PBE relaxation in a fixed cell for the elastic constants, 2 runs (2 atoms, 7×7×7 k-mesh, 3 steps): 14 to 19 s each on 4 vCPUs (Intel Xeon)."]}}